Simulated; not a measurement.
{"material": "LaGa₀.₂₅Y₀.₇₅O₃/SrHfO₃ on BaHf₀.₂₅Ti₀.₇₅O₃(001)", "family": "junctions of perovskite oxides", "design": {"substrate": "BaHf0.25Ti0.75O3", "face": "001", "first": "LaGa0.25Y0.75O3", "second": "SrHfO3"}, "junction": "LaGa₀.₂₅Y₀.₇₅O₃/SrHfO₃ on BaHf₀.₂₅Ti₀.₇₅O₃(001)", "structure": "perovskite", "substrate": "BaHf₀.₂₅Ti₀.₇₅O₃", "face": "(001)", "method": {"program": "dft", "version": "0.2.0 for most permittivities and relaxations of superlattices", "settings": "PAW at 520 eV. Each layer is relaxed in r²SCAN as a strained bulk crystal. Its band edges are those of a dielectric-dependent hybrid, which is PBE0 with its share of exact exchange set once to the inverse of the layer's electronic permittivity in r²SCAN. r²SCAN adds the shifts from a finer k-mesh and from spin–orbit coupling. The potentials at the atoms of an r²SCAN superlattice line up the two layers, whose middles are held while the interfaces relax, and the barriers are the mean of its two interfaces'."}, "check_against_measurements": {"summary": "The barrier for holes was compared with five measured junctions (Schafranek et al., 2011; Treske et al., 2015; Baniecki et al., 2017; Kim et al., 2019; Hoffmann et al., 2026), which are too few for a verdict. Two of the five are photoemission values that their authors think 0.3 and 0.4 eV too small, and two more junctions were left out since laboratories disagree. Its mean error was 0.58 eV in a value, more than the measured values' mean size of 0.34 eV, and 0.43 eV in a change between two junctions, which beats predicting no change (0.73 eV) only through one of the five. Two barriers calculated as 1.1 eV were measured as 0.16 and 0.30 eV, and one calculated as −0.54 eV as 0.15 eV. HSE06, which hadn't been chosen beforehand, did better on the same five, with 0.37 eV in a value and 0.16 eV in a change. The barrier for electrons did worse than predicting no change, with a mean error of 1.2 eV on six junctions, whose values were derived from valence offsets and gaps, or from tunnelling fits that their authors call underestimates (Kim et al., 2017 and 2019; Cho et al., 2021). Alloys and the gaps are unchecked.", "properties": {"barrier for holes": {"bar": "missed, with too few cases, an error in a change of 0.43 eV, against a bar of 0.35 and 0.73 for predicting no change, and an error in a value of 0.58 eV, against a bar of 0.17", "least_change_taken_as_resolved": "0.75 eV"}}, "failed": {"barrier for electrons": "an error in a change of 0.83 eV, against a bar of 0.13 and 0.27 for predicting no change"}}, "warnings": "An alloy is one small ordered cell, the interfaces are undoped, and the atoms don't vibrate. Whether a layer could be grown, or would relax its strain, separate or take another structure, is untested. Each bulk layer keeps a centre of inversion, so a ferroelectric is calculated unpolarised. The superlattice's free planes can polarise. In five junctions with a titanate, barring their moves in the plane changed the r²SCAN line-up by up to 0.05 eV. Relaxed in the DFT code's r²SCAN, eleven alloys' lattice constants lay from 0.1% below to 0.8% above the interpolated ones, so an alloy's strains can be out by that much. Two B cations in equal amounts are in rock-salt order, whose gap may be far from a random alloy's. The layers share an AO plane at one interface and a BO₂ plane at the other, and the barriers are the mean of the two. Those planes leave no charge even where the cations' valences differ, so any electron gas is left out.", "definitions": "The barrier for electrons is the second layer's conduction edge less the first's, and that for holes is the first's valence edge less the second's. Of the four methods, the last is the result, and the only one that the check against measurements speaks of. The substrate only sets the lattice in the plane. Strain is positive under tension, against a lattice that in an alloy is interpolated linearly between calculated ones.", "barriers_from_the_first_layer_into_the_second_eV": {"r²SCAN": {"electrons": -0.51, "holes": 0.393}, "HSE06": {"electrons": -0.504, "holes": 0.424}, "dielectric-dependent hybrid": {"electrons": -0.43, "holes": 0.504}, "that hybrid with spin–orbit coupling": {"electrons": -0.495, "holes": 0.466}}, "calculated_alignment": "staggered (type II)", "layers": [{"material": "LaGa₀.₂₅Y₀.₇₅O₃", "is_an_ordered_model_of_an_alloy": true, "strains_along_the_cell_vectors_in_the_plane_percent": [-2.79, -2.79], "principal_strains_in_the_plane_percent": [-2.79, -2.79], "strain_along_the_growth_percent": 4.47, "mean_bonds_A": {"Ga–O": 2.047, "Y–O": 2.232}, "mean_B_O_B_angles_degrees": {"in the plane": 142.2, "across the plane": 144.6}, "electronic_permittivity_r2scan": 4.35, "share_of_exact_exchange": 0.23, "orbitals_of_the_edges_r2scan": {"valence": {"O 2p": 0.934, "Y 4p": 0.012, "La 5p": 0.018, "La 5d": 0.016, "La 4f": 0.011}, "conduction": {"O 2s": 0.126, "O 2p": 0.065, "Ga 4s": 0.104, "Y 4s": 0.009, "Y 5s": 0.061, "Y 4d": 0.144, "La 5s": 0.015, "La 6s": 0.166, "La 5d": 0.1, "La 4f": 0.209}}, "gap_eV": {"r²SCAN": 4.813, "HSE06": 5.86, "dielectric-dependent hybrid": 6.405, "that hybrid with spin–orbit coupling": 6.407}, "structure_before_relaxing_A": {"symbols": ["O", "O", "O", "O", "O", "O", "O", "O", "O", "O", "O", "O", "Ga", "Y", "Y", "Y", "La", "La", "La", "La"], "cell": [[5.713, 0.0, 0.0], [0.0, 5.713, 0.0], [0.0, 0.0, 8.454354]], "positions": [[1.285425, 1.571075, -0.211342], [4.141925, 1.285425, 0.211342], [1.571075, 4.427575, -0.211342], [4.427575, 4.141925, 0.211342], [0.285673, 0.0, 2.113588], [2.570827, 2.8565, 2.113588], [1.285425, 1.571075, 4.438519], [4.141925, 1.285425, 4.015835], [1.571075, 4.427575, 4.438519], [4.427575, 4.141925, 4.015835], [-0.285673, 0.0, 6.340765], [3.142173, 2.8565, 6.340765], [0.0, 0.0, 0.0], [2.8565, 2.8565, 0.0], [0.0, 0.0, 4.227177], [2.8565, 2.8565, 4.227177], [2.8565, 0.0, 2.113588], [0.0, 2.8565, 2.113588], [2.8565, 0.0, 6.340765], [0.0, 2.8565, 6.340765]]}, "structure_after_relaxing_A": {"symbols": ["O", "O", "O", "O", "O", "O", "O", "O", "O", "O", "O", "O", "Ga", "Y", "Y", "Y", "La", "La", "La", "La"], "cell": [[5.713, 0.0, 0.0], [0.0, 5.713, 0.0], [0.107684, -0.051819, 8.683885]], "positions": [[1.191807, 1.539632, 8.246518], [4.166189, 1.117123, 0.450183], [1.654495, 4.544058, 8.233702], [4.628877, 4.121548, 0.437367], [0.692594, 0.220679, 2.084209], [2.246562, 3.074468, 2.153154], [1.177845, 1.702775, 5.055949], [4.028107, 1.097605, 3.631836], [1.792577, 4.563576, 5.052049], [4.642839, 3.958405, 3.627936], [5.12809, -0.272498, 6.599676], [3.574122, 2.586713, 6.530731], [0.0, 0.0, -0.0], [2.8565, 2.8565, 0.0], [0.053842, -0.02591, 4.341942], [2.910342, 2.83059, 4.341942], [3.004226, -0.241805, 2.061475], [-0.052467, 2.576258, 2.031468], [2.816458, 0.189985, 6.62241], [0.160151, 3.084922, 6.652417]]}}, {"material": "SrHfO₃", "is_an_ordered_model_of_an_alloy": false, "strains_along_the_cell_vectors_in_the_plane_percent": [-1.16, -1.16], "principal_strains_in_the_plane_percent": [-1.16, -1.16], "strain_along_the_growth_percent": 0.72, "mean_bonds_A": {"Hf–O": 2.074}, "mean_B_O_B_angles_degrees": {"in the plane": 156.1, "across the plane": 159.3}, "electronic_permittivity_r2scan": 4.09, "share_of_exact_exchange": 0.245, "orbitals_of_the_edges_r2scan": {"valence": {"O 2p": 0.978, "Hf 5p": 0.009, "Hf 4f": 0.01}, "conduction": {"O 2p": 0.024, "Hf 5d": 0.975}}, "gap_eV": {"r²SCAN": 4.695, "HSE06": 5.779, "dielectric-dependent hybrid": 6.479, "that hybrid with spin–orbit coupling": 6.378}, "structure_before_relaxing_A": {"symbols": ["O", "O", "O", "O", "O", "O", "O", "O", "O", "O", "O", "O", "Hf", "Hf", "Hf", "Hf", "Sr", "Sr", "Sr", "Sr"], "cell": [[5.713, 0.0, 0.0], [0.0, 5.713, 0.0], [0.0, 0.0, 8.231383]], "positions": [[1.285425, 1.571075, -0.205788], [4.141925, 1.285425, 0.205788], [1.571075, 4.427575, -0.205788], [4.427575, 4.141925, 0.205788], [0.285645, 0.0, 2.057846], [2.570855, 2.8565, 2.057846], [1.285425, 1.571075, 4.32148], [4.141925, 1.285425, 3.909903], [1.571075, 4.427575, 4.32148], [4.427575, 4.141925, 3.909903], [-0.285645, 0.0, 6.173537], [3.142145, 2.8565, 6.173537], [0.0, 0.0, 0.0], [2.8565, 2.8565, 0.0], [0.0, 0.0, 4.115691], [2.8565, 2.8565, 4.115691], [2.8565, 0.0, 2.057846], [0.0, 2.8565, 2.057846], [2.8565, 0.0, 6.173537], [0.0, 2.8565, 6.173537]]}, "structure_after_relaxing_A": {"symbols": ["O", "O", "O", "O", "O", "O", "O", "O", "O", "O", "O", "O", "Hf", "Hf", "Hf", "Hf", "Sr", "Sr", "Sr", "Sr"], "cell": [[5.713, 0.0, 0.0], [0.0, 5.713, 0.0], [0.0, 0.0, 8.23323]], "positions": [[1.200457, 1.656385, 7.95348], [4.056957, 1.200115, 0.279751], [1.656043, 4.512885, 7.95348], [4.512543, 4.056615, 0.279751], [0.367823, 0.080918, 2.058308], [2.488677, 2.937418, 2.058308], [1.200457, 1.656385, 4.396366], [4.056957, 1.200115, 3.836864], [1.656043, 4.512885, 4.396366], [4.512543, 4.056615, 3.836864], [5.345177, -0.080918, 6.174923], [3.224323, 2.775582, 6.174923], [-0.0, -0.0, -0.0], [2.8565, 2.8565, -0.0], [0.0, -0.0, 4.116615], [2.8565, 2.8565, 4.116615], [2.881507, -0.150734, 2.058308], [-0.025007, 2.705766, 2.058308], [2.831493, 0.150734, 6.174923], [0.025007, 3.007234, 6.174923]]}}], "superlattice": {"thicknesses_A": {"LaGa₀.₂₅Y₀.₇₅O₃": 23.9, "SrHfO₃": 26.8}, "atoms_held": [1, 3, 6, 8, 11, 14, 17, 20, 23, 26, 29, 31, 34, 36, 39, 42, 45, 48, 51, 53, 56, 59, 63, 66, 70, 73, 76, 79, 82, 85, 89, 92, 95, 98, 102, 105, 108, 111, 115, 118], "structure_before_relaxing_A": {"symbols": ["O", "O", "O", "O", "O", "O", "O", "O", "O", "O", "O", "O", "O", "O", "O", "O", "O", "O", "O", "O", "O", "O", "O", "O", "O", "O", "O", "O", "O", "O", "O", "O", "O", "Ga", "Ga", "Ga", "Y", "Y", "Y", "Y", "Y", "Y", "Y", "Y", "La", "La", "La", "La", "La", "La", "La", "La", "La", "La", "La", "O", "O", "O", "O", "O", "O", "O", "O", "O", "O", "O", "O", "O", "O", "O", "O", "O", "O", "O", "O", "O", "O", "O", "O", "O", "O", "O", "O", "O", "O", "O", "O", "O", "O", "O", "O", "O", "O", "O", "Hf", "Hf", "Hf", "Hf", "Hf", "Hf", "Hf", "Hf", "Hf", "Hf", "Hf", "Hf", "Hf", "Sr", "Sr", "Sr", "Sr", "Sr", "Sr", "Sr", "Sr", "Sr", "Sr", "Sr", "Sr", "Sr"], "cell": [[5.713, 0.0, 0.0], [0.0, 5.713, 0.0], [0.296131, -0.142502, 50.638681]], "positions": [[1.380254, 1.448949, 50.201314], [1.191807, 1.539632, 8.246518], [1.299491, 1.487813, 16.930403], [4.273873, 1.065304, 9.134068], [4.381557, 1.013485, 17.817953], [1.842942, 4.453375, 50.188498], [1.654495, 4.544058, 8.233702], [1.762179, 4.492239, 16.917587], [4.736561, 4.069729, 9.121252], [4.844245, 4.01791, 17.805137], [0.692594, 0.220679, 2.084209], [0.800278, 0.16886, 10.768094], [0.907962, 0.117041, 19.451979], [2.246562, 3.074468, 2.153154], [2.354246, 3.022649, 10.837039], [2.46193, 2.97083, 19.520924], [1.177845, 1.702775, 5.055949], [1.285529, 1.650956, 13.739834], [1.393213, 1.599137, 22.423719], [4.028107, 1.097605, 3.631836], [4.135791, 1.045786, 12.315721], [4.243475, 0.993967, 20.999606], [1.792577, 4.563576, 5.052049], [1.900261, 4.511757, 13.735934], [2.007945, 4.459938, 22.419819], [4.642839, 3.958405, 3.627936], [4.750523, 3.906586, 12.311821], [4.858207, 3.854767, 20.995706], [5.12809, 5.440502, 6.599676], [5.235774, 5.388683, 15.283561], [3.574122, 2.586713, 6.530731], [3.681806, 2.534894, 15.214616], [3.78949, 2.483075, 23.898501], [-0.0, 0.0, 0.0], [0.107684, 5.661181, 8.683885], [0.215368, 5.609362, 17.36777], [2.964184, 2.804681, 8.683885], [3.071868, 2.752862, 17.36777], [0.053842, 5.68709, 4.341942], [0.161526, 5.635271, 13.025827], [0.26921, 5.583452, 21.709712], [2.910342, 2.83059, 4.341942], [3.018026, 2.778771, 13.025827], [3.12571, 2.726952, 21.709712], [3.004226, 5.471195, 2.061475], [3.11191, 5.419376, 10.74536], [3.219594, 5.367557, 19.429245], [5.660533, 2.576258, 2.031468], [5.768217, 2.524439, 10.715353], [0.162901, 2.47262, 19.399238], [2.816458, 0.189985, 6.62241], [2.924142, 0.138166, 15.306295], [0.160151, 3.084922, 6.652417], [0.267835, 3.033103, 15.336302], [0.375519, 2.981284, 24.020187], [1.496588, 1.513883, 25.659241], [1.496588, 1.513883, 33.892471], [1.496588, 1.513883, 42.125701], [4.353088, 1.057613, 26.218742], [4.353088, 1.057613, 34.451972], [4.353088, 1.057613, 42.685202], [4.056957, 1.200115, 0.279751], [1.952174, 4.370383, 25.659241], [1.952174, 4.370383, 33.892471], [1.952174, 4.370383, 42.125701], [4.808674, 3.914113, 26.218742], [4.808674, 3.914113, 34.451972], [4.808674, 3.914113, 42.685202], [4.512543, 4.056615, 0.279751], [0.663954, -0.061584, 27.997299], [0.663954, -0.061584, 36.230529], [0.663954, -0.061584, 44.463759], [2.784808, 2.794916, 27.997299], [2.784808, 2.794916, 36.230529], [2.784808, 2.794916, 44.463759], [1.496588, 1.513883, 30.335357], [1.496588, 1.513883, 38.568587], [1.496588, 1.513883, 46.801817], [4.353088, 1.057613, 29.775855], [4.353088, 1.057613, 38.009085], [4.353088, 1.057613, 46.242315], [1.952174, 4.370383, 30.335357], [1.952174, 4.370383, 38.568587], [1.952174, 4.370383, 46.801817], [4.808674, 3.914113, 29.775855], [4.808674, 3.914113, 38.009085], [4.808674, 3.914113, 46.242315], [5.641308, 5.48958, 23.880684], [5.641308, 5.48958, 32.113914], [5.641308, 5.48958, 40.347144], [5.641308, 5.48958, 48.580374], [3.520454, 2.63308, 32.113914], [3.520454, 2.63308, 40.347144], [3.520454, 2.63308, 48.580374], [0.296131, 5.570498, 25.938991], [0.296131, 5.570498, 34.172221], [0.296131, 5.570498, 42.405451], [3.152631, 2.713998, 25.938991], [3.152631, 2.713998, 34.172221], [3.152631, 2.713998, 42.405451], [2.8565, 2.8565, -0.0], [0.296131, 5.570498, 30.055606], [0.296131, 5.570498, 38.288836], [0.296131, 5.570498, 46.522066], [3.152631, 2.713998, 30.055606], [3.152631, 2.713998, 38.288836], [3.152631, 2.713998, 46.522066], [3.177638, 5.419764, 27.997299], [3.177638, 5.419764, 36.230529], [3.177638, 5.419764, 44.463759], [0.271124, 2.563264, 27.997299], [0.271124, 2.563264, 36.230529], [0.271124, 2.563264, 44.463759], [3.127624, 0.008232, 23.880684], [3.127624, 0.008232, 32.113914], [3.127624, 0.008232, 40.347144], [3.127624, 0.008232, 48.580374], [0.321138, 2.864732, 32.113914], [0.321138, 2.864732, 40.347144], [0.321138, 2.864732, 48.580374]]}, "structure_after_relaxing_A": {"symbols": ["O", "O", "O", "O", "O", "O", "O", "O", "O", "O", "O", "O", "O", "O", "O", "O", "O", "O", "O", "O", "O", "O", "O", "O", "O", "O", "O", "O", "O", "O", "O", "O", "O", "Ga", "Ga", "Ga", "Y", "Y", "Y", "Y", "Y", "Y", "Y", "Y", "La", "La", "La", "La", "La", "La", "La", "La", "La", "La", "La", "O", "O", "O", "O", "O", "O", "O", "O", "O", "O", "O", "O", "O", "O", "O", "O", "O", "O", "O", "O", "O", "O", "O", "O", "O", "O", "O", "O", "O", "O", "O", "O", "O", "O", "O", "O", "O", "O", "O", "Hf", "Hf", "Hf", "Hf", "Hf", "Hf", "Hf", "Hf", "Hf", "Hf", "Hf", "Hf", "Hf", "Sr", "Sr", "Sr", "Sr", "Sr", "Sr", "Sr", "Sr", "Sr", "Sr", "Sr", "Sr", "Sr"], "cell": [[5.713, 0.0, 0.0], [0.0, 5.713, 0.0], [0.296131, -0.142502, 50.638681]], "positions": [[1.56706, 1.421509, 50.377721], [1.191807, 1.539632, 8.246518], [1.298387, 1.487236, 16.925072], [4.273873, 1.065304, 9.134068], [4.374935, 1.00706, 17.808734], [1.884042, 4.324474, 50.371907], [1.654495, 4.544058, 8.233702], [1.765206, 4.490474, 16.90963], [4.736561, 4.069729, 9.121252], [4.846134, 4.008964, 17.801514], [0.603266, 0.176736, 2.033548], [0.800278, 0.16886, 10.768094], [0.881416, 0.09687, 19.407272], [2.334349, 3.01393, 2.044516], [2.354246, 3.022649, 10.837039], [2.461011, 2.965279, 19.503385], [1.16586, 1.704481, 5.009629], [1.285529, 1.650956, 13.739834], [1.309618, 1.645169, 22.270278], [3.968294, 1.053763, 3.602923], [4.135791, 1.045786, 12.315721], [4.200733, 0.968805, 20.998596], [1.779928, 4.5603, 5.006163], [1.900261, 4.511757, 13.735934], [1.911984, 4.387822, 22.362385], [4.682321, 3.906646, 3.60551], [4.750523, 3.906586, 12.311821], [4.83785, 3.839967, 20.996749], [5.114408, 5.43257, 6.567449], [5.235774, 5.388683, 15.283561], [3.563185, 2.583818, 6.504834], [3.681806, 2.534894, 15.214616], [3.721751, 2.593595, 23.947073], [0.073779, -0.009776, -0.029414], [0.107684, 5.661181, 8.683885], [0.216467, 5.607086, 17.370686], [2.964184, 2.804681, 8.683885], [3.072809, 2.748908, 17.359631], [0.022134, 5.688337, 4.309645], [0.161526, 5.635271, 13.025827], [0.273314, 5.575342, 21.638263], [2.917222, 2.83171, 4.30689], [3.018026, 2.778771, 13.025827], [3.107483, 2.724699, 21.689448], [2.960695, 5.525007, 1.952435], [3.11191, 5.419376, 10.74536], [3.210117, 5.361653, 19.407553], [5.669361, 2.618225, 1.954168], [5.768217, 2.524439, 10.715353], [0.165566, 2.473718, 19.401173], [2.798597, 0.18663, 6.594274], [2.924142, 0.138166, 15.306295], [0.158574, 3.081904, 6.629178], [0.267835, 3.033103, 15.336302], [0.393604, 2.978434, 23.865416], [1.483649, 1.534889, 25.588463], [1.496588, 1.513883, 33.892471], [1.494381, 1.518231, 42.142857], [4.344612, 1.082848, 26.331567], [4.353088, 1.057613, 34.451972], [4.346267, 1.050959, 42.691847], [4.182978, 1.261085, 0.370214], [1.892228, 4.340103, 25.620755], [1.952174, 4.370383, 33.892471], [1.958204, 4.375427, 42.144211], [4.786202, 3.940024, 26.320094], [4.808674, 3.914113, 34.451972], [4.818396, 3.905787, 42.69321], [4.480305, 4.148114, 0.368609], [0.688903, -0.037037, 28.007265], [0.663954, -0.061584, 36.230529], [0.647408, -0.058426, 44.500885], [2.752174, 2.804301, 28.009792], [2.784808, 2.794916, 36.230529], [2.803838, 2.793655, 44.484762], [1.497685, 1.516899, 30.355024], [1.496588, 1.513883, 38.568587], [1.492554, 1.533332, 46.832253], [4.359952, 1.075236, 29.783383], [4.353088, 1.057613, 38.009085], [4.344048, 1.04857, 46.295871], [1.944378, 4.373028, 30.349446], [1.952174, 4.370383, 38.568587], [1.967914, 4.380727, 46.827284], [4.792218, 3.934261, 29.776954], [4.808674, 3.914113, 38.009085], [4.821221, 3.91124, 46.298369], [5.465133, 5.404731, 23.951553], [5.636622, 5.490873, 32.116624], [5.641308, 5.48958, 40.347144], [5.665006, 5.499853, 48.663164], [3.522765, 2.637198, 32.116894], [3.520454, 2.63308, 40.347144], [3.532196, 2.647133, 48.611824], [0.242987, 5.600946, 25.944449], [0.296131, 5.570498, 34.172221], [0.297208, 5.571773, 42.431368], [3.181517, 2.733973, 25.954857], [3.152631, 2.713998, 34.172221], [3.156539, 2.715341, 42.414141], [2.826747, 2.851499, -0.024909], [0.296275, 5.577201, 30.061741], [0.296131, 5.570498, 38.288836], [0.297359, 5.577908, 46.603469], [3.145962, 2.717933, 30.064863], [3.152631, 2.713998, 38.288836], [3.156811, 2.715705, 46.538847], [3.170263, 5.416515, 28.047049], [3.177638, 5.419764, 36.230529], [3.176527, 5.42804, 44.493954], [0.26645, 2.56832, 28.038487], [0.271124, 2.563264, 36.230529], [0.276238, 2.56872, 44.496933], [3.037207, 0.082056, 23.903632], [3.127546, 0.011453, 32.124883], [3.127624, 0.008232, 40.347144], [3.140698, -0.016218, 48.622898], [0.318302, 2.869531, 32.12637], [0.321138, 2.864732, 40.347144], [0.329465, 2.875439, 48.639509]]}}, "run_times": ["r²SCAN relaxation of a strained layer in the DFT code, 4 runs (20 atoms): 65 to 169 s each on 16 vCPUs (Intel Xeon).", "r²SCAN bands and permittivity of a strained layer in the DFT code, 2 runs (20 atoms): 81 to 231 s each on 16 vCPUs (AMD EPYC, Intel Xeon).", "r²SCAN, HSE06, dielectric-dependent hybrid and spin–orbit levels of a strained layer in the DFT code, 2 runs (20 atoms): 269 to 389 s each on 16 vCPUs (Intel Xeon).", "r²SCAN relaxation of the superlattice (120 atoms): 297 s on 16 vCPUs (AMD EPYC)."]}